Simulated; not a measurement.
{"formula": "BaMg2IrIn", "space_group": "P4/mmm", "property": "Bader charges", "method": {"name": "r²SCAN, with Bader's analysis of the density", "program": "our DFT code", "known_error": "In our tests on over 100 crystals, our DFT code's and VASP's mean charges of an element differed by 0.01 e in the median, and by about 0.3 e at most, in perchlorates, where our DFT code's match a calculation with all the electrons."}, "notes": ["A Bader charge is not an oxidation state: in a salt it's usually smaller, and in an alloy it also counts how the atoms share the space.", "Our own script averages the atoms' charges, and gives any maximum of the density on a bond between two like atoms of a non-metal or metalloid to those atoms.", "Electrons between the atoms, as in an electride, count as an atom's unless the density has a maximum there.", "The values leave out spin–orbit coupling."], "caution": "The crystal's structure or ground state is in some doubt; see the notes after the results.", "values": {"mean_charges_e": {"Ba": 1.11, "Mg": 1.31, "Ir": -3.57, "In": -0.15}, "mean_basin_volumes_Å3": {"Ba": 31.5, "Mg": 10.7, "Ir": 52.5, "In": 30.6}}, "structure": {"cell": {"a": 5.124, "c": 5.176}, "sites": [["Ba", "1a", 0, 0, 0], ["Mg", "2e", 0, 0.5, 0.5], ["Ir", "1d", 0.5, 0.5, 0.5], ["In", "1c", 0.5, 0.5, 0]], "relaxed_in": "r²SCAN", "starting_structure": "a calculated one from the Alexandria database"}, "ground_state": {"method": "r²SCAN", "program": "our DFT code", "energy_above_hull_meV_per_atom": 50, "magnetic_order": "ferromagnetic"}, "notes_on_the_results": {"notes": ["The remaining notes are on the crystal's structure and ground state.", "DFT often gives a metal weak moments that the real one lacks, so this one's may not be real."]}, "run_times": {"this_property": ["Our DFT code, r²SCAN single point with Bader charges (5 atoms, 640 k-points, spin-polarised): 69 s on 4 vCPUs (Intel Xeon)."]}}